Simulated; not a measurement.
{"material": "amorphous SiO₂/largely crystalline HfO₂ with an oxide layer of 75% Ba and 25% B", "family": "dipole layers between amorphous silica and largely crystalline hafnia", "design": {"dopant": "B", "codopant": "Ba", "share": 75}, "added_cations_1e14_per_cm2": {"B": 1.81, "Ba": 5.44}, "method": "Learned potentials made this structure. NEP89 quenched the two films, and PET-MAD relaxed them, and then, with every mass set to 25 u, melted the middle of the stack at 5000 K, held it at 3200 K for 4.5 ps, cooled it to 1400 K in 9 ps and then to 100 K, and relaxed it. r²SCAN at 500 eV (PAW, Γ point, dipole correction) then relaxed it for up to 12 steps, towards 0.12 eV/Å. Atoms tagged 0 stayed where the potentials put them, and those tagged 2 moved as one body. The undoped stacks' and crystalline oxides' values were calculated beforehand in the DFT code, with the same PAW files. A threshold shift is the vacuum step of a blank, which is the same stack with a layer of HfO₂, less this stack's.", "check_against_measurements": "This method missed its check: for six elements, differences between mean shifts were 0.32 V off, where 0.25 was allowed and predicting no change gives 0.44. That supports a large change's direction, and not its size. The other quantities are unchecked. No measured shift was compared for B. No measured shift was compared for Ba.", "limits": "There is no silicon channel, gate metal or fixed charge, and the layer was put at the interface by hand. The potentials have no explicit long-range electrostatics. PET-MAD's energies favour large dipoles more than r²SCAN's do, so it probably exaggerates differences between layers. The slab's free faces can set its gap. The melt's height is fixed by an assumed volume for each oxide, which the added thickness mostly repeats.", "note": "This is one small glass. Its step scatters from glass to glass by 0.6 to 1.2 V, depending on the layer, so only the mean of many is a prediction. A state's shares are as the DFT code divides it among the atoms, and another division would give other shares.", "zero_of_the_shifts": "The blank only adds HfO₂ to HfO₂, which should shift nothing, yet its vacuum step lies 0.26 ± 0.05 V from that of the stack with no layer, for an unknown cause. So the zero of these shifts is unsure by about that much, and those from the blank were mostly more negative than the measured ones.", "threshold_shift_of_all_cells_V": {"mean": -1.201, "standard_error": 0.093, "cells": 127, "mean_from_the_stack_with_no_layer": -0.94}, "r2SCAN": {"vacuum_step_hafnia_less_silica_eV": -1.257, "slab_gap_eV": 3.906, "highest_filled_state_shares": {"Si": 0.04, "O": 0.93, "Hf": 0.0, "Ba": 0.03, "B": 0.0}, "lowest_empty_state_shares": {"Si": 0.01, "O": 0.53, "Hf": 0.23, "Ba": 0.21, "B": 0.02}, "threshold_shift_V": -0.66, "largest_force_left_eV_per_angstrom": 0.102, "dopants": {"B": {"effective_coordination_number": 2.9, "oxygen_bond_angstrom": 1.374, "share_of_its_oxygens_on_Si": 0.17, "share_of_its_oxygens_on_Hf": 0.67}, "Ba": {"effective_coordination_number": 5.08, "oxygen_bond_angstrom": 2.678, "share_of_its_oxygens_on_Si": 0.52, "share_of_its_oxygens_on_Hf": 0.44}}, "Si_O_Si_bridges": 44, "oxygens_on_one_Si": 8, "O_O_bonds": 0}, "structure_from_the_learned_potentials": {"cell_angstrom": [10.5, 10.5, 29.0], "elements": "Si Si O O Si O Si O O O O O Si O O O Si O O O O Si O O Si O O O O O Si O O O O O O Si O O Si O O O Si O O O O O O Si O Si O O O Si O Si Si O Si Si Si Si Si O Si O Si O O O O Hf O Hf O O Hf O O Hf Hf Hf O Hf Hf O Hf O O O O O O O O Hf Hf O O O Hf Hf O Hf O O O O O Hf O O Hf Hf O O O Hf O O O O O Hf O O O Hf Hf O O O O Hf Hf Hf O O O O O Ba O O O Ba Ba Ba O O Ba O O B B Ba O", "tags": "11101100101010010100111100111001100011101110011100100000011110100000011022212222111112112111122221212221221222112112221111211121112221221121212111111111111111111", "positions_angstrom": [[9.053, 8.414, 11.246], [9.559, 4.746, 12.365], [9.473, 7.549, 9.923], [8.092, 8.083, 7.624], [0.296, 3.104, 8.893], [8.457, 7.561, 12.481], [3.524, 4.917, 7.649], [3.116, 3.634, 6.705], [2.125, 9.368, 10.395], [4.098, 6.416, 5.157], [4.53, 2.982, 11.404], [0.769, 2.7, 5.728], [1.387, 9.758, 11.868], [2.774, 8.664, 6.127], [2.64, 6.227, 7.29], [7.624, 1.454, 9.583], [5.498, 5.743, 5.789], [8.371, 4.841, 11.217], [1.29, 6.825, 5.201], [4.812, 10.078, 5.721], [4.705, 8.665, 10.177], [4.844, 3.524, 9.877], [0.235, 5.814, 12.189], [3.868, 0.58, 10.783], [6.309, 0.128, 5.915], [5.06, 5.32, 7.296], [6.053, 8.424, 12.58], [4.347, 6.494, 11.705], [3.641, 4.445, 9.223], [6.863, 2.955, 7.359], [2.055, 2.389, 6.684], [5.14, 2.185, 9.009], [2.129, 9.213, 13.159], [10.346, 6.828, 7.542], [1.585, 2.335, 8.242], [8.13, 5.674, 8.637], [1.027, 0.867, 12.045], [7.694, 0.64, 10.985], [6.286, 0.9, 11.708], [6.619, 6.899, 5.733], [10.314, 1.843, 11.561], [10.296, 2.008, 9.988], [6.677, 6.87, 10.507], [3.594, 10.123, 8.156], [2.75, 7.057, 5.896], [8.95, 4.763, 13.854], [6.197, 4.367, 9.964], [8.026, 9.578, 10.75], [6.418, 1.572, 5.156], [9.166, 7.465, 5.301], [8.857, 1.197, 11.984], [3.431, 10.082, 6.55], [10.021, 4.987, 5.791], [7.791, 7.989, 6.016], [2.642, 0.963, 6.186], [6.151, 4.342, 5.182], [6.517, 0.387, 7.5], [5.397, 7.61, 11.281], [10.45, 9.031, 11.725], [3.606, 9.81, 9.801], [4.76, 1.392, 11.843], [9.66, 3.036, 7.711], [7.378, 5.457, 10.087], [9.029, 7.041, 8.463], [10.364, 6.546, 5.931], [6.956, 3.012, 5.725], [6.589, 1.735, 8.386], [8.534, 3.008, 5.329], [9.867, 3.431, 6.136], [10.333, 3.236, 12.358], [7.301, 7.963, 13.61], [7.341, 9.453, 5.463], [5.913, 7.522, 23.838], [8.305, 9.271, 21.831], [3.105, 0.521, 23.785], [3.04, 5.974, 19.696], [5.584, 2.272, 22.027], [9.722, 0.518, 22.316], [5.912, 0.522, 23.838], [3.055, 9.273, 21.828], [0.182, 7.367, 18.469], [6.168, 2.195, 17.962], [1.234, 2.585, 19.11], [3.115, 2.173, 19.657], [0.018, 4.07, 18.384], [7.056, 9.271, 23.415], [8.143, 9.012, 14.562], [7.914, 2.299, 19.65], [4.471, 7.522, 22.311], [1.139, 5.574, 19.192], [3.494, 9.313, 19.468], [2.084, 0.244, 18.928], [7.027, 7.366, 19.586], [5.584, 5.771, 22.026], [3.055, 2.273, 21.829], [0.663, 0.518, 23.841], [3.055, 5.775, 21.829], [6.31, 2.348, 14.244], [8.353, 4.023, 23.79], [8.06, 5.668, 19.82], [1.808, 5.769, 23.416], [5.912, 4.023, 23.84], [0.333, 9.27, 22.028], [4.367, 1.204, 13.426], [7.058, 5.771, 23.416], [1.808, 2.269, 23.416], [5.25, 3.983, 16.556], [7.057, 2.271, 23.416], [0.663, 4.02, 23.844], [3.103, 4.021, 23.784], [9.794, 9.328, 18.48], [4.268, 7.513, 20.198], [8.304, 2.273, 21.832], [9.061, 9.431, 16.316], [2.011, 7.95, 19.013], [3.104, 7.522, 23.787], [9.72, 7.519, 22.316], [4.472, 4.023, 22.312], [4.289, 0.597, 20.205], [9.454, 3.994, 20.222], [9.265, 2.407, 18.112], [3.138, 4.414, 16.591], [0.332, 5.77, 22.029], [0.143, 0.31, 16.489], [3.606, 5.885, 17.782], [9.543, 7.465, 20.19], [0.332, 2.27, 22.031], [6.258, 0.205, 17.367], [3.802, 4.06, 20.098], [4.631, 9.422, 17.834], [0.664, 7.519, 23.841], [1.809, 9.268, 23.415], [9.72, 4.019, 22.317], [5.158, 0.682, 15.609], [8.354, 7.522, 23.791], [8.354, 0.52, 23.789], [7.456, 8.922, 17.54], [8.093, 9.083, 19.646], [4.472, 0.523, 22.313], [0.188, 0.772, 18.504], [5.583, 9.272, 22.025], [9.524, 0.7, 20.188], [8.304, 5.774, 21.831], [9.224, 5.716, 18.128], [6.686, 6.842, 14.577], [5.447, 4.834, 13.522], [6.941, 4.07, 19.633], [7.093, 0.349, 19.357], [1.109, 4.183, 16.682], [8.804, 2.378, 14.791], [5.962, 6.845, 17.074], [1.867, 6.412, 10.444], [0.648, 4.533, 9.427], [3.196, 5.176, 14.872], [0.704, 6.236, 14.592], [3.808, 2.569, 17.706], [7.908, 0.599, 16.365], [5.381, 1.431, 14.463], [5.169, 2.938, 17.409], [2.688, 10.273, 15.306], [10.423, 7.805, 16.517]]}, "structure_after_r2SCAN": {"cell_angstrom": [10.5, 10.5, 29.0], "elements": "Si Si O O Si O Si O O O O O Si O O O Si O O O O Si O O Si O O O O O Si O O O O O O Si O O Si O O O Si O O O O O O Si O Si O O O Si O Si Si O Si Si Si Si Si O Si O Si O O O O Hf O Hf O O Hf O O Hf Hf Hf O Hf Hf O Hf O O O O O O O O Hf Hf O O O Hf Hf O Hf O O O O O Hf O O Hf Hf O O O Hf O O O O O Hf O O O Hf Hf O O O O Hf Hf Hf O O O O O Ba O O O Ba Ba Ba O O Ba O O B B Ba O", "tags": "11101100101010010100111100111001100011101110011100100000011110100000011022212222111112112111122221212221221222112112221111211121112221221121212111111111111111111", "positions_angstrom": [[8.98, 8.507, 11.21], [9.572, 4.897, 12.279], [9.425, 7.633, 9.905], [8.092, 8.083, 7.624], [0.298, 3.118, 8.884], [8.343, 7.688, 12.453], [3.524, 4.917, 7.649], [3.116, 3.634, 6.705], [2.067, 9.455, 10.439], [4.098, 6.416, 5.157], [4.458, 3.048, 11.334], [0.769, 2.7, 5.728], [1.306, 9.843, 11.896], [2.774, 8.664, 6.127], [2.64, 6.227, 7.29], [7.608, 1.523, 9.601], [5.498, 5.743, 5.789], [8.346, 4.884, 11.174], [1.29, 6.825, 5.201], [4.812, 10.078, 5.721], [4.612, 8.66, 10.014], [4.827, 3.543, 9.823], [0.219, 5.953, 11.972], [3.865, 0.616, 10.704], [6.309, 0.128, 5.915], [5.06, 5.32, 7.296], [5.879, 8.485, 12.358], [4.211, 6.522, 11.479], [3.614, 4.46, 9.208], [6.863, 2.955, 7.359], [2.055, 2.389, 6.684], [5.124, 2.194, 8.97], [1.964, 9.289, 13.23], [10.346, 6.828, 7.542], [1.585, 2.335, 8.242], [8.13, 5.674, 8.637], [0.952, 0.952, 12.102], [7.641, 0.735, 11.015], [6.227, 0.988, 11.732], [6.619, 6.899, 5.733], [10.256, 1.952, 11.605], [10.303, 2.074, 10.027], [6.612, 6.881, 10.411], [3.594, 10.123, 8.156], [2.75, 7.057, 5.896], [8.982, 5.116, 13.748], [6.187, 4.362, 9.915], [7.972, 9.682, 10.732], [6.418, 1.572, 5.156], [9.166, 7.465, 5.301], [8.793, 1.314, 12.006], [3.431, 10.082, 6.55], [10.021, 4.987, 5.791], [7.791, 7.989, 6.016], [2.642, 0.963, 6.186], [6.151, 4.342, 5.182], [6.517, 0.387, 7.5], [5.292, 7.616, 11.092], [10.368, 9.109, 11.738], [3.54, 9.848, 9.776], [4.69, 1.473, 11.77], [9.66, 3.036, 7.711], [7.34, 5.466, 10.053], [9.029, 7.041, 8.463], [10.364, 6.546, 5.931], [6.956, 3.012, 5.725], [6.589, 1.735, 8.386], [8.534, 3.008, 5.329], [9.867, 3.431, 6.136], [10.272, 3.36, 12.378], [7.069, 8.115, 13.448], [7.341, 9.453, 5.463], [5.246, 8.153, 23.506], [7.638, 9.902, 21.499], [2.439, 1.152, 23.454], [2.418, 6.601, 19.359], [4.917, 2.903, 21.695], [9.055, 1.149, 21.984], [5.246, 1.153, 23.506], [2.389, 9.904, 21.497], [-0.42, 7.965, 18.169], [5.626, 2.76, 17.72], [0.599, 3.185, 18.812], [2.478, 2.796, 19.336], [-0.585, 4.687, 18.05], [6.39, 9.902, 23.084], [7.701, 9.347, 14.31], [7.3, 2.91, 19.313], [3.804, 8.153, 21.98], [0.516, 6.18, 18.892], [2.856, 9.925, 19.164], [1.48, 0.853, 18.512], [6.387, 7.936, 19.304], [4.917, 6.402, 21.694], [2.388, 2.904, 21.497], [-0.003, 1.149, 23.51], [2.388, 6.406, 21.497], [5.876, 2.709, 14.085], [7.687, 4.654, 23.458], [7.446, 6.258, 19.491], [1.142, 6.4, 23.084], [5.246, 4.654, 23.508], [-0.333, 9.901, 21.696], [4.106, 1.31, 13.272], [6.391, 6.402, 23.085], [1.142, 2.9, 23.084], [4.747, 4.587, 16.344], [6.391, 2.902, 23.085], [-0.004, 4.651, 23.512], [2.437, 4.652, 23.453], [9.183, 9.936, 18.178], [3.638, 8.134, 19.878], [7.638, 2.904, 21.5], [8.488, 9.962, 16.052], [1.392, 8.556, 18.724], [2.438, 8.153, 23.456], [9.054, 8.15, 21.985], [3.805, 4.654, 21.98], [3.64, 1.217, 19.876], [8.825, 4.596, 19.886], [8.654, 3.025, 17.744], [2.589, 4.957, 16.315], [-0.334, 6.4, 21.698], [-0.484, 0.921, 16.164], [2.969, 6.507, 17.437], [8.908, 8.076, 19.874], [-0.334, 2.901, 21.7], [5.674, 0.728, 17.168], [3.176, 4.684, 19.762], [4.001, 9.967, 17.541], [-0.002, 8.15, 23.509], [1.143, 9.899, 23.084], [9.054, 4.65, 21.985], [4.539, 1.294, 15.546], [7.687, 8.153, 23.459], [7.687, 1.151, 23.457], [6.858, 9.44, 17.272], [7.47, 9.63, 19.342], [3.806, 1.154, 21.982], [-0.433, 1.39, 18.179], [4.916, 9.903, 21.694], [8.916, 1.357, 19.857], [7.638, 6.404, 21.5], [8.62, 6.327, 17.797], [6.47, 7.012, 14.436], [5.0, 5.077, 13.445], [6.318, 4.685, 19.299], [6.492, 0.913, 19.109], [0.58, 4.732, 16.417], [8.415, 2.907, 14.763], [5.393, 7.359, 16.773], [1.829, 6.515, 10.227], [0.645, 4.567, 9.347], [2.723, 5.613, 14.572], [0.365, 6.955, 14.243], [3.268, 3.153, 17.425], [7.278, 1.071, 16.078], [4.939, 1.809, 14.331], [4.641, 3.517, 17.161], [2.151, 10.746, 15.296], [9.936, 8.415, 16.239]]}, "run_times": ["melt and quench of 2 cells with the learned potential PET-MAD, 64 runs (161 atoms): 2,412 to 5,776 s each on 4 vCPUs (AMD EPYC, Intel Xeon).", "r²SCAN relaxation, 127 runs (161 atoms): 145 to 1,361 s each on 16 vCPUs (AMD EPYC, Intel Xeon).", "HSE06 single point, 4 runs (161 atoms): 415 to 1,049 s each on 16 vCPUs (AMD EPYC, Intel Xeon)."]}